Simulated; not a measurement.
{"subject": "Segregation of C in place of Si to the coincidence interface of Si-terminated NiSi2(111) with Ti-terminated TiN(111)", "series": ["Guests in place of Si at the coincidence interface of Si-terminated NiSi2(111) with Ti-terminated TiN(111), in which the guest changes", "C in place of Si at the interfaces of NiSi2 (fluorite), in which the other material or the faces that meet changes"], "method": "Plane-wave PAW r²SCAN, at a cutoff of 510 eV, with no spin–orbit coupling, zero-point energy or entropy. The periodic cell has 189 sites and one guest for every 0.88 nm² of the interface, 10.1 Å from its images. Its size is fixed, and its second interface, whose atoms are held, is 16.0 Å away across the NiSi2. The learned potential PET-MAD proposed forms at the interface from 47 starts. r²SCAN relaxed 5 of those forms, mostly the likeliest to be lowest. The perfect crystal, in a cell of 96 sites, was searched likewise. Throughout, the perfect crystal included, the guest replaces one Si atom. It may prefer another sort of site, which isn't compared here. A guest beside a vacancy wasn't tried, and a large one may lie lower there. Nor was it tried on the sites of the TiN or inside that, where it may lie lower. Relaxations ran to 0.015 eV/Å, looser than the program's default, on 4 k-points with a Gaussian smearing of 0.25 eV. Each energy is a single point on 27 k-points, at a smearing of 0.15 eV, with a search for lower electronic states, extrapolated to no smearing. In those the program solves a few k-points and interpolates to the rest, which isn't its default, and the search's trials take a coarser mesh. The other cells' meshes are about as dense. The other methods are such single points on r²SCAN's lowest structures, scaled to their own volume of NiSi2: PBEsol (480 eV, lengths × 1.0007) and RPBE (480 eV, lengths × 1.0174). Neighbours are an element's atoms up to 1.25 times as far as its nearest. A segregation energy is a form's energy less that of the guest's lowest form in the perfect crystal, so a negative one means that the interface binds it. Whether the guest would dissolve or precipitate isn't tested.", "known_errors": "In our tests on 6 cases at interfaces, twice the area moved the lowest segregation energy by 0.04 eV on average (8% of the mean size, and at most 0.11 eV), and the change in the work of separation by 0.07 eV on average (8% of the mean size, and at most 0.18 eV). Harder searches on other potentials found a form over 0.05 eV lower, in the bulk or at the interface, in none of 20 random cases, and on the faces in 4 of 20. None of those tests had a compound wire or SiO2. ", "lab_check": "Too few measurements could be compared to pass or fail our segregation energies at interfaces. Against the only one, a loosely measured enthalpy at Al's interface with Al₂O₃, r²SCAN bound the guest too weakly, by 57% of the measured size.", "clean_interface": {"method": "r²SCAN", "surface_cells_of_wire_and_partner": [7, 12], "angle_between_their_shortest_lattice_vectors_deg": 10.9, "wire_strain_percent": 0, "partner_principal_strains_percent": [-2.8, -2.8], "wire_thickness_A": 16.0, "partner_thickness_A": 9.5, "wire_atoms_in_a_full_layer": 21, "wire_atoms_added_at_the_interface": 0, "wires_outer_layers": [{"atoms": 21, "spacing_from_the_partners_first_layer_A": 2.79}], "pairs_across_the_interface": {"Ni-N": {"shortest_A": 3.99}, "Ni-Ti": {"shortest_A": 2.99, "within_3.41_A": {"pairs_per_nm2": 13.7, "mean_A": 3.09}}, "Si-N": {"shortest_A": 3.36}, "Si-Ti": {"shortest_A": 2.43, "within_3.25_A": {"pairs_per_nm2": 27.3, "mean_A": 2.75}}}, "a_layer_of_the_wire": "It has 3 planes, over which its values are means. The outermost plane is 2.09 Å from the partner's first layer.", "work_of_separation_J_m2": 3.46, "work_of_adhesion_against_a_perfect_face_J_m2": 3.46, "work_of_parting_one_layer_within_the_wire_J_m2": 2.17, "found_by": "learned potentials' searches over translations and the number of the wire's formula units, with the lowest forms relaxed in r²SCAN. The orientation and termination were chosen, and the interface was kept sharp."}, "in_the_perfect_crystal": [{"form": "off its site, with one Si site left empty 2.1 Å away", "r²SCAN": {"site_without_the_guest": {"neighbours": "4 Ni at a mean 2.33 Å and 6 Si at a mean 2.69 Å", "Voronoi_volume_A3": 14.0}, "guest_off_that_site_A": 2.12, "guest_to_neighbours_A": {"Si": [1.85, 1.86, 1.94, 2.09], "Ni": [1.93]}, "guest_Voronoi_volume_A3": 9.2, "largest_move_of_the_host_A": 1.33, "guest_Bader_charge_e": -2.56}}], "at_the_interface": [{"form": "in place of Si, 0.5 Å from the plane", "such_places_per_nm2": 3.41, "r²SCAN": {"site_without_the_guest": {"neighbours": "3 Ni at a mean 2.36 Å, 2 Ti at a mean 2.62 Å and 3 Si at a mean 2.56 Å", "Voronoi_volume_A3": 14.3}, "guest_off_that_site_A": 0.97, "guest_to_neighbours_A": {"Si": [2.03], "Ni": [2.12, 2.18], "Ti": [2.12, 2.19, 2.27]}, "guest_Voronoi_volume_A3": 11.1, "largest_move_of_the_host_A": 0.48, "guest_Bader_charge_e": -1.72, "segregation_energy_eV": -2.16}}, {"form": "in place of Si, 0.5 Å from the plane", "such_places_per_nm2": 3.41, "r²SCAN": {"site_without_the_guest": {"neighbours": "3 Ni at a mean 2.31 Å, 3 Ti at a mean 2.76 Å and 3 Si at a mean 2.67 Å", "Voronoi_volume_A3": 14.0}, "guest_off_that_site_A": 0.88, "guest_to_neighbours_A": {"Ni": [1.93, 2.02, 2.08], "Ti": [2.11, 2.19, 2.3]}, "guest_Voronoi_volume_A3": 9.4, "largest_move_of_the_host_A": 1.29, "guest_Bader_charge_e": -1.39, "segregation_energy_eV": -1.46}}, {"form": "in place of Si, 0.4 Å from the plane", "such_places_per_nm2": 1.14, "r²SCAN": {"site_without_the_guest": {"neighbours": "3 Ni at a mean 2.35 Å, 3 Si at a mean 2.48 Å and 3 Ti at a mean 2.69 Å", "Voronoi_volume_A3": 13.8}, "guest_off_that_site_A": 0.8, "guest_to_neighbours_A": {"Si": [1.87], "Ni": [2.05, 2.16], "Ti": [2.06, 2.26]}, "guest_Voronoi_volume_A3": 11.1, "largest_move_of_the_host_A": 0.46, "guest_Bader_charge_e": -1.84, "segregation_energy_eV": -1.14}}, {"form": "in place of Si, 2.4 Å from the plane (the tightest site)", "such_places_per_nm2": 3.41, "r²SCAN": {"site_without_the_guest": {"neighbours": "4 Ni at a mean 2.33 Å and 6 Si at a mean 2.66 Å", "Voronoi_volume_A3": 13.6}, "guest_off_that_site_A": 1.07, "guest_to_neighbours_A": {"Si": [1.84, 1.9, 1.94], "Ni": [2.09, 2.33]}, "guest_Voronoi_volume_A3": 11.2, "largest_move_of_the_host_A": 1.02, "guest_Bader_charge_e": -2.28, "segregation_energy_eV": -1.13}}, {"form": "in place of Si, 1.1 Å from the plane (the roomiest site)", "such_places_per_nm2": 1.14, "r²SCAN": {"site_without_the_guest": {"neighbours": "3 Ni at a mean 2.34 Å, 3 Ti at a mean 2.68 Å and 3 Si at a mean 2.74 Å", "Voronoi_volume_A3": 14.9}, "guest_off_that_site_A": 0.54, "guest_to_neighbours_A": {"Ni": [2.1, 2.11, 2.12], "Ti": [2.21, 2.21, 2.22]}, "guest_Voronoi_volume_A3": 11.0, "largest_move_of_the_host_A": 0.53, "guest_Bader_charge_e": -1.43, "segregation_energy_eV": -0.83}}], "lowest_form": {"segregation_energy_eV": {"r²SCAN": -2.16, "PBEsol": -2.21, "RPBE": -1.98}, "agreement": "The methods agree on the sign. In r²SCAN, PBEsol and RPBE the interface binds the guest. They span 0.23 eV, or 10% of the largest."}, "cohesion": {"method": "The cell is parted between its two materials by 13 Å of vacuum, with a dipole correction, and relaxed. The change in the work of separation is the guest's energy on the faces less that in its lowest form at the interface (Rice and Wang's measure), so a positive one strengthens it and a negative one embrittles it. This is ideal brittle parting, with no plasticity, and it matters only as far as the guest gathers there. r²SCAN relaxed 2 of the potential's forms on the faces. The two materials stay joined at the cell's second interface.", "lab_check": "This sort missed its lab check, of the sign of a guest's effect on adhesion. With the guest in the lowest form that counted on either face, r²SCAN (in some cases r²SCAN+rVV10) had the right sign in 12 of 13 cases where it lowers a measured adhesion, and in 6 of 11 where it raises one (3 of 11 before we found values on oxides' faces unsound, and stopped counting them). With the guest kept on the wire's face those were 9 of 13 and 9 of 11. Most of the measurements are loose, and a bare face can be far more reactive than a real one.", "doubts": ["Some of these results are doubtful; see the notes after them."], "with_the_guest_on_the_face_of_the_wire": {"form": "in place of Si, 0.5 Å beneath the outermost plane of the face of NiSi2, though open to the vacuum", "r²SCAN": {"site_without_the_guest": {"neighbours": "3 Ni at a mean 2.31 Å and 3 Si at a mean 2.61 Å"}, "guest_off_that_site_A": 0.48, "guest_to_neighbours_A": {"Ni": [2.03, 2.03, 2.03], "Si": [2.41, 2.44, 2.44]}, "largest_move_of_the_host_A": 0.2, "guest_Bader_charge_e": -0.82, "change_in_work_function_eV": 0.13, "segregation_energy_eV": -0.24}, "change_in_work_of_separation_eV_per_guest": {"r²SCAN": 1.92, "PBEsol": 1.68, "RPBE": 1.62}, "at_this_coverage": {"r²SCAN": {"J_m2": 0.35, "percent_of_the_clean_work": 10.1}}, "agreement": "The methods agree on the sign. In r²SCAN, PBEsol and RPBE it raises the work of this parting, which isn't the easiest. They span 0.30 eV, or 16% of the largest."}, "with_the_guest_on_the_face_of_the_other_material": {"form": "1.2 Å beyond the outermost plane of the face of TiN, with one Si site left empty on the other face", "r²SCAN": {"site_without_the_guest": {"neighbours": "3 Ni at a mean 2.31 Å and 3 Si at a mean 2.61 Å"}, "guest_to_neighbours_A": {"Ti": [1.98, 1.98, 1.98]}, "largest_move_of_the_host_A": 0.1, "guest_Bader_charge_e": -1.56, "change_in_work_function_eV": 0.17, "segregation_energy_eV": -2.74}, "change_in_work_of_separation_eV_per_guest": {"r²SCAN": -0.58, "PBEsol": -0.55, "RPBE": -0.86}, "at_this_coverage": {"r²SCAN": {"J_m2": -0.11, "percent_of_the_clean_work": -3.1}}, "agreement": "The methods agree on the sign. In r²SCAN, PBEsol and RPBE it lowers the work of separation of the interface. They span 0.31 eV, or 36% of the largest."}, "notes_on_the_results": {"doubts": ["In r²SCAN, PBEsol and RPBE, on the faces, the cell without the guest is magnetic, and the guest can change its moments.", "The clean NiSi2 parts more easily within itself, so this isn't where the joint would break, and its own atoms may also gain by staying on the other face."]}}, "structure": {"about": "The lowest form at the interface, relaxed in r²SCAN, in Å, from the guest outwards. The interface is normal to z.", "cell": [[9.52, 3.298, 0.0], [-7.616, 6.596, 0.0], [0.0, 0.0, 25.485]], "atoms": "C 0.00 0.00 0.00; Si 0.80 -0.33 -1.84; Ni -1.04 -1.46 -1.13; Ti -1.20 1.07 1.39; Ni 0.94 1.79 -0.83; Ti -0.29 -1.59 1.48; Ti 1.57 0.54 1.56; Si 0.95 -2.72 -0.58; Si 2.89 0.56 -0.57; Si -1.09 2.82 -0.59; N -1.58 -0.54 2.66; N 1.30 -1.11 2.69; N 0.32 1.62 2.73; Ni 2.69 -1.53 -1.51; Si -2.93 -0.38 -1.98; Ti -3.18 -1.10 1.48; Ti 2.62 -2.16 1.49; Ti 0.64 3.27 1.65; Ni -3.04 1.76 -1.23; Si 0.79 1.79 -3.35; Ti 0.02 0.00 3.92; Si -1.03 -1.48 -3.49; Si -2.95 -2.63 -0.56; N -0.58 -3.30 2.65; N -2.49 2.21 2.71; Si -1.09 -3.66 -2.04; N 3.22 1.09 2.71; Si 0.98 4.25 -0.54; Si 2.73 2.84 -1.99; Ni 0.86 -0.41 -4.31; Ti -4.05 1.68 1.56; Ti 3.53 2.69 1.47; Ti -2.19 -3.86 1.55; Ti -2.15 3.86 1.63; Ti 4.50 0.03 1.48; Si -2.83 1.78 -3.52; Ti -1.86 -2.19 3.91; Ti -2.83 0.55 3.91; Ti 0.99 -2.75 3.90; Ti -0.93 2.74 3.94; Ti 2.89 -0.54 3.93; Si 2.80 -1.57 -3.73; Ti 1.95 2.20 3.94; Si -4.96 0.72 -0.58; Si 4.35 -2.64 -0.55; Si 4.67 -0.45 -2.07; N -3.45 -2.72 2.72; N 2.25 -3.83 2.65; N -4.43 0.01 2.68; Ni -4.84 -1.53 -1.20; N 4.16 -1.61 2.72; N -0.58 4.41 2.75; Ni -2.92 -0.47 -4.37; Si -1.02 0.66 -5.15; Ni -0.98 2.85 -4.44; N -1.25 1.09 5.19; N -0.28 -1.65 5.20; N 1.63 0.54 5.20; Ni -1.06 -3.70 -4.35; Si 0.88 -2.62 -5.11; Si 2.76 0.64 -5.13; Ni 2.79 2.81 -4.34; Si -4.83 2.85 -2.18; Si -4.81 -1.54 -3.54; N -3.15 -1.09 5.20; N 0.68 3.31 5.19; N 2.56 -2.19 5.20; Ti -4.72 -1.63 3.94; Ti -0.90 -4.93 3.93; Ti 3.82 -3.28 3.93; Ni 4.71 -0.42 -4.40; Si -2.92 -2.65 -5.18; Si 0.90 3.95 -5.14; Ti 0.36 1.65 6.43; Ti -1.57 -0.56 6.48; Ti 1.30 -1.09 6.49; Si 0.88 -0.45 -6.66; Ni 6.50 -1.50 -1.13; N -2.18 -3.81 5.20; N -4.11 1.65 5.19; N 0.67 -4.38 5.21; N 4.48 0.02 5.22; Ti -5.69 1.11 3.90; Ti 5.75 -1.08 3.94; Si -4.80 0.62 -5.15; Ni -4.77 2.83 -4.49; Ni -6.76 1.80 -1.53; Ti -2.53 2.21 6.43; Ti -0.61 -3.28 6.49; Si -2.89 -0.49 -6.71; Ti 3.21 1.11 6.52; Si -0.98 2.82 -6.73; Ti -6.93 2.17 1.45; Si 4.75 -2.65 -5.17; Ni -1.01 0.61 -7.53; Si 6.58 -1.63 -3.49; N 0.01 0.00 7.68; Si -1.01 -3.77 -6.69; N -7.25 0.54 2.68; Si 2.82 2.80 -6.69; Ti 4.14 -1.61 6.48; Ti -3.47 -2.72 6.52; Ti 2.25 -3.84 6.49; Ti -4.42 0.01 6.51; Si -6.72 1.76 -3.75; Ni 0.91 -2.66 -7.44; N -5.99 -0.55 5.21; N 5.41 -2.72 5.19; Ni 2.79 0.60 -7.50; N -0.93 2.76 7.59; Si 4.73 -0.46 -6.72; N 1.93 2.18 7.72; N -2.86 0.58 7.72; N 0.98 -2.73 7.72; N -1.88 -2.17 7.75; N 2.89 -0.54 7.75; Si -0.97 -1.58 -8.30; Ni -2.88 -2.69 -7.54; Ni 0.95 3.92 -7.50; Si 0.90 1.71 -8.31; Si -4.77 2.83 -6.77; Ti -1.25 1.16 8.72; Si 2.81 -1.60 -8.28; Ni -4.79 0.62 -7.50; Si -2.88 1.74 -8.31; Ti 1.59 0.50 8.87; Ti -0.26 -1.62 8.98; N 3.83 -3.26 7.68; N -4.73 -1.63 7.80; Ni 4.75 -2.65 -7.53; Ti 0.63 3.29 8.72; Ti -3.14 -1.03 8.96; Ti 2.56 -2.22 8.98; Si -4.80 -1.59 -8.23; N -5.70 1.11 7.75; N 5.77 -1.07 7.72; Ti -7.24 0.56 6.48; Ti 7.02 -2.17 6.43; Ti -2.16 3.85 8.72; Ti -2.13 -3.82 8.87; Si -0.97 0.60 -9.87; Ti -4.15 1.71 8.87; Ti 3.47 2.74 8.96; Ti 0.63 -4.36 8.98; Ti 4.51 -0.01 8.96; Si 0.94 -2.70 -9.80; Si 2.82 0.58 -9.84; Si -2.84 -2.72 -9.86; Si 0.95 3.89 -9.85; Si -6.69 1.74 -8.28; Si 6.67 -1.60 -8.33; Ni -0.92 -1.61 -10.64; Ni 0.91 1.68 -10.67; Si -4.77 0.62 -9.84; Si -0.93 0.41 11.00; Ni 2.83 -1.63 -10.63; Ni -2.86 1.73 -10.67; Si 4.77 -2.69 -9.87; Si 0.98 -2.73 11.03; Si 3.01 0.68 10.98; Si 0.96 -0.51 -11.48; N -8.52 1.66 7.68; Ni -4.77 -1.61 -10.52; Si -2.99 -2.68 10.98; Si -2.87 -0.52 -11.33; Ni 1.04 -0.55 11.65; Si 1.11 3.94 11.00; Ni -0.93 2.76 11.46; Si -4.70 0.40 10.98; Si -0.95 2.78 -11.58; Si 2.86 2.79 -11.33; Si -0.95 -3.80 -11.48; Si 4.65 -2.65 11.00; Ni -2.83 -0.57 11.91; Ni -0.95 -3.77 11.65; Si 4.76 -0.51 -11.33; Si 0.96 1.66 12.41; Ni 2.91 2.79 11.91; Si -0.90 -1.63 12.50; Ni -6.67 1.73 -10.62; Ni 6.70 -1.63 -10.68; Si -4.76 2.78 -11.48; Ni 4.75 -0.52 11.91; Si -2.83 1.68 12.41; Ni -4.78 2.72 11.65; Si 2.87 -1.65 12.50; Si -4.73 -1.63 12.63; Si 6.70 -1.64 12.41; Si -6.65 1.68 12.50"}, "run_times": ["relaxations with the learned potential PET-MAD, which propose the guest's sites, 3 runs (96 to 189 atoms): 131 to 684 s each on 16 vCPUs (AMD EPYC, Intel Xeon).", "r²SCAN relaxation, 18 runs (96 to 189 atoms): 61 to 4,324 s each on 8 vCPUs (AMD EPYC, Intel Xeon).", "r²SCAN single point, with a search for lower electronic states, in the DFT code, 2 runs (96 atoms): 442 to 1,455 s each on 8 vCPUs (AMD EPYC, Intel Xeon).", "PBEsol stresses of the perfect crystal, for its lattice, in the DFT code (3 atoms): 6 s on 16 vCPUs (AMD EPYC).", "PBEsol single point, with a search for lower electronic states, in the DFT code, 2 runs (96 atoms): 231 to 355 s each on 8 vCPUs (AMD EPYC).", "RPBE stresses of the perfect crystal, for its lattice, in the DFT code (3 atoms): 6 s on 16 vCPUs (AMD EPYC).", "RPBE single point, with a search for lower electronic states, in the DFT code, 2 runs (96 atoms): 277 to 378 s each on 8 vCPUs (AMD EPYC).", "r²SCAN single point, with a search for lower electronic states, in the DFT code (189 atoms): 1,089 s on 16 vCPUs (AMD EPYC).", "r²SCAN single point, with a search for lower electronic states, in the DFT code, 7 runs (189 atoms): 61 to 202 s each on one H100.", "PBEsol single point, with a search for lower electronic states, in the DFT code, 3 runs (189 atoms): 28 to 81 s each on one H100.", "PBEsol single point, with a search for lower electronic states, in the DFT code, 2 runs (189 atoms): 32 to 86 s each on one H200.", "RPBE single point, with a search for lower electronic states, in the DFT code, 3 runs (189 atoms): 35 to 110 s each on one H100.", "RPBE single point, with a search for lower electronic states, in the DFT code, 2 runs (189 atoms): 36 to 84 s each on one H200.", "r²SCAN relaxation (189 atoms): 30 s on one H200.", "r²SCAN relaxation, 3 runs (189 atoms): 30 to 39 s each on one H100.", "r²SCAN single point, with a search for lower electronic states, in the DFT code (189 atoms): 219 s on one H200."]}